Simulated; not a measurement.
{"formula": "Zr2Co3Si", "space_group": "P6_3/mmc", "property": "plasma frequency and Fermi velocity", "method": {"name": "r²SCAN", "program": "The DFT code and BoltzTraP2 26.3.1", "known_error": "In our tests on 28 metals, its plasma frequencies missed the measured ones by 13% in the median and were mostly too high, most of all in the magnets Fe and FeSn, at 1.7 and 2.6 times the measured."}, "notes": ["BoltzTraP2 interpolated the bands from 4374 irreducible k-points. The sums over the Fermi surface are at 300 K, without spin–orbit coupling. The plasma frequency is Drude's, unscreened. All electrons are taken to have one mean free path λ, which isn't calculated. Correlations that make electrons heavier are left out.", "The remaining notes are on the crystal's structure and ground state.", "r²SCAN puts the magnetic metals Cr, Fe and Co too low in energy beside many of their compounds, so one that has been made can seem unstable, most of all where that element is among its competing phases."], "values": {"plasma_frequency_eV": 3.18, "rms_fermi_velocity_1e5_m_per_s": 2.68, "resistivity_times_mean_free_path_1e-16_ohm_m2": 13.9, "lowest_plasma_frequency_eV": 2.59, "highest_plasma_frequency_eV": 4.1, "resistivity_times_mean_free_path_along_best_axis_1e-16_ohm_m2": 8.42, "resistivity_times_mean_free_path_along_worst_axis_1e-16_ohm_m2": 20.7}, "structure": {"cell": {"a": 5, "c": 7.549}, "sites": [["Zr", "4f", "1/3", "2/3", 0.0608], ["Co", "6h", 0.8317, 0.6634, 0.25], ["Si", "2a", 0, 0, 0]], "relaxed_in": "r²SCAN", "starting_structure": "a calculated one from the Open Quantum Materials Database"}, "ground_state": {"method": "r²SCAN", "program": "dft", "energy_above_hull_meV_per_atom": 48, "magnetic_order": "none"}, "notes_on_the_results": {"notes": ["The plasma frequency is 2.59 eV in the ab plane and 4.10 along c, with a root mean square of 3.18. On their own k-mesh, these sums have 0.73 states per eV and atom at the Fermi level.", "The resistivity times λ is 20.7 × 10⁻¹⁶ Ω m² in the ab plane and 8.42 along c, with a harmonic mean of 13.9."]}, "run_times": {"this_property": ["r²SCAN single point with band energies (12 atoms, 384 k-points, bands at 48 k-points): 17 s on 4 vCPUs (AMD EPYC).", "r²SCAN single point with band energies, 15 runs (12 atoms, 384 k-points): from 7 s (bands at 105 k-points) to 26 s (bands at 875 k-points) on 16 vCPUs, summing to 4.9 min.", "BoltzTraP2, band interpolation and Boltzmann transport, 5 runs (12 atoms): from 3 s (8 bands, 48 irreducible k-points) to 24 s (8 bands, 1,651 irreducible k-points) on 4 vCPUs (Intel Xeon), summing to 42 s.", "BoltzTraP2, band interpolation and Boltzmann transport (12 atoms, 8 bands, 4,374 irreducible k-points): 3.0 min on 32 vCPUs (AMD EPYC).", "Together these used 3.0 vCPU-hours."]}}